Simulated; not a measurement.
{"formula": "Mn6AlP4", "space_group": "P-6m2", "property": "magnetocrystalline anisotropy and orbital moments", "method": {"name": "r²SCAN with spin–orbit coupling, in the projected form, by second variation, summed by tetrahedra, without the spins' canting", "program": "dft", "known_error": "On 20 ferromagnetic metals in our tests, given their measured structures and orders, it had the measured easy direction for 16 and the anisotropy constant within a factor of two for 10, but another order can reverse its sign. r²SCAN has no unique form for spins that can tilt. On 60 random magnets with small cells, in the DFT code but with smearing, older PAW data and coarser k-meshes, the spin–orbit part in its multicollinear form, which we trust less, differed from the projected form's by a median of 21%, and had the other sign for 6."}, "notes": ["The anisotropy is for 0 K, and includes the dipolar energy. We haven't tested the orbital moments against measurements.", "The remaining notes are on the crystal's structure and ground state.", "A non-collinear magnetic order, of which none was calculated, may be lower.", "r²SCAN can give a metal moments that are too large, or that the real one lacks, and can choose the wrong order."], "caution": "The crystal's structure or ground state is in some doubt; see the notes after the results.", "structure": {"cell": {"a": 6.967, "c": 3.3}, "sites": [["Mn", "3j", 0.533, 0.467, 0], ["Mn", "3k", 0.1978, 0.8022, 0.5], ["Al", "1a", 0, 0, 0], ["P", "1c", "1/3", "2/3", 0], ["P", "3k", 0.8227, 0.1773, 0.5]], "relaxed_in": "r²SCAN", "starting_structure": "a calculated one from the Alexandria database"}, "values": {"anisotropy_constant_MJ_per_m3": 0.11, "anisotropy_energy_meV_per_magnetic_atom": 0.015, "easy_axis": "c", "hard_axis": "[120]", "direction_is_clear_of_the_k_point_error": true, "orbital_moments_μB": {"spins along c": {"Mn1": 0.017, "Mn2": 0.02}, "spins along a": {"Mn1": 0.016, "Mn2": 0.017}}}, "ground_state": {"method": "r²SCAN", "program": "dft", "energy_above_hull_meV_per_atom": 106, "magnetic_order": "antiferromagnetic", "kind_of_order_is_decided_in_this_method": false}, "notes_on_the_results": {"notes": ["In the calculated order, spins are parallel out to 2.69 Å, and opposed in 2/3 of the Mn1–Mn1 pairs at 2.79 Å and in none of the Mn2–Mn2 pairs at 2.83 Å. An element's sites are numbered as they come in the structure. The real crystal's pattern can be another.", "Spin–orbit coupling is added to the collinear state by second variation. In r²SCAN the spin moments within atomic spheres are Mn1 ±2.83 and ±2.75; Mn2 ±2.45 and ±2.23; P1 ±0.14; P2 ±0.12 and 0.00 μB.", "The easiest direction is c. Spins along a cost 0.0154 meV per magnetic atom more, and along [120], the hardest, 0.0419. The barrier between the first two is K = 0.107 MJ/m³, to within about 0.010 from the k-points and how they are summed. The order has less symmetry than the crystal, and this is for the domain whose spins are reversed by the shortest step along [110] and kept by that along a.", "In meV per magnetic atom, the energy along a less that along c is made of −0.0010 from spin–orbit coupling in second variation with smearing, +0.0018 from removing the smearing and +0.0146 from the dipolar fields between the atoms (without a sample's shape). Half the change in each element's spin–orbit energy is Mn −0.0002, Al +0.0001, P −0.0009. That splits what two elements cause together equally between them, and would add up to the first part if second order were exact. The shares leave out what removing the smearing adds, so they are at best a rough guide to which element causes the anisotropy.", "Orbital moments are means over a site's atoms, projected on orthogonalised (Löwdin) atomic orbitals, in second variation, and positive where parallel to the atom's spin.", "The dipolar part is summed over the spin density of the run without spin–orbit coupling. It leaves out each atom's field on itself, taking an atom to be all the points that lie nearest to it. With touching spheres as the atoms, it would be +0.0148 meV per magnetic atom, in place of +0.0146.", "In its projected form, r²SCAN sees the spin density only along the direction that is being tested, so a tilt of the spins away from that direction has no exchange field. Symmetry lets the spins cant when they lie along some of these directions. The projected form leaves out the energy of that canting, which can exceed the whole anisotropy, and reverse its sign.", "The finest k-mesh has 1,296 points. The directions' energies are summed on it by tetrahedra, which have no smearing but converge more slowly with the k-mesh. The density, the spin and orbital moments and the elements' shares have a Gaussian smearing of 0.1 eV. The PAW data and the cutoff, of 528 eV, are the defaults of the DFT code.", "The remaining notes are on the crystal's structure and ground state.", "The magnetic order is undecided, since the lowest states are too close to rank with confidence.", "In its magnetic order, a distortion strains the crystal by up to 0.5% and shifts atoms by up to 0.03 Å, which is averaged out in the structure that is given."]}, "run_times": {"this_property": ["r²SCAN single point (22 atoms, 162 k-points, spin-polarised): 2.1 min on 8 vCPUs (Intel Xeon).", "NumPy and SciPy, dipolar sum over the spin density: 16 s on 8 vCPUs (Intel Xeon).", "r²SCAN single point with force-theorem magnetic anisotropy, continued from the converged state (22 atoms, 162 k-points, 1,296-point k-mesh for the non-self-consistent bands, spin-polarised): 38 min on 8 vCPUs (Intel Xeon).", "Together these used 5.3 vCPU-hours."]}}